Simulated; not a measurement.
{"formula": "Cs2NaScF6", "space_group": "Fm-3m", "property": "lattice thermal conductivity", "of": {"temperature_K": 600}, "method": {"name": "the phonons' Boltzmann equation with three-phonon, four-phonon and isotope scattering, and wave-like tunnelling between branches, on forces from r²SCAN", "program": "The DFT code, phono3py 4.13 and FourPhonon 1.3, with our own scripts for the force constants", "known_error": "In our tests near 300 K, some in PBEsol, crystals that were too anharmonic for this method or had imaginary modes came out at 0.3 to 4 times the measured value."}, "notes": ["The crystal is taken as perfectly ordered, and any mixing of its elements on one kind of site, as in a solid solution, would usually lower the conductivity, and greatly if their masses differ widely.", "Wavevectors q are in the reciprocal axes of the conventional cell.", "The remaining notes are on the crystal's structure and ground state.", "The gap of a halide in r²SCAN is typically 25 to 35% too narrow, by our tests."], "caution": "Some of these results are doubtful; see the notes after them.", "values": {"conductivity_W_per_m_K": null}, "structure": {"cell": {"a": 8.823}, "sites": [["Cs", "8c", 0.25, 0.25, 0.25], ["Na", "4a", 0, 0, 0], ["Sc", "4b", 0.5, 0.5, 0.5], ["F", "24e", 0.2697, 0, 0]], "relaxed_in": "r²SCAN", "starting_structure": "a calculated one from the Materials Project"}, "ground_state": {"method": "r²SCAN", "program": "dft", "energy_above_hull_meV_per_atom": 0, "magnetic_order": "none"}, "notes_on_the_results": {"notes": ["The conductivity isn't settled, since in displacements as large as thermal motion's at 600 K the cubic forces are 34.1% of the harmonic ones, and we trust force constants of the lattice at rest only up to 30%. The fitted force constants give no imaginary phonon.", "Its phonons' widths are on average 12.0% of their frequencies, where we trust this perturbation theory only up to 8%. Without four-phonon scattering, whose calculated rates are unsure once they are so high, the mean width would be 6.6%. The solution itself came to 0.91 W/(m K), as a mean over directions. That and the figures below may be far off, and count as no values. In our tests, crystals that were too anharmonic mostly came out at 0.4 to 0.9 times their measured conductivities, but CuI at 4 times. The force constants were fitted to the forces in 52 randomly displaced supercells, with Born charges found by perturbation theory with r²SCAN.", "The heat capacity is 2.35 MJ/(m³ K). In displacements as large as classical thermal motion's, the cubic forces are 34% of the harmonic ones. The strongest bonds set that figure, which says little of a loosely held atom. Over all the modes, most of which carry little heat, the phonons' widths are on average 12.0% of their frequencies, and would be 6.6% without four-phonon scattering. Four-phonon collisions make 27% of the scattering of those that carry the heat.", "Half of the heat is carried by phonons below 36 cm⁻¹, and nine tenths below 172, in a spectrum that reaches 514 and whose widest gap runs from 282 to 354. Half is carried by free paths of over 7.6 nm, in modes that hold 0.59% of the heat capacity. Half is carried by phonons that are faster than 2.1 km/s, and half by those that live longer than 3.4 ps. These medians follow whichever modes still carry the heat, so more scattering can raise them.", "By frequency, in steps of 50 cm⁻¹ from zero, the shares of the heat are 65, 21, 3, 2, 1, 2, 0, 1 and 1%, with 4% above 450. By branch, counted from the lowest at each wavevector, the first 6 carry 22, 33, 26, 1, 1 and 3%, and the other 24 together 14%.", "These are the 8 modes with the largest shares of the heat on this mesh of 729 wavevectors, each with its number of equivalent wavevectors, its frequency, speed and lifetime, and their joint share: branch 3 at q = (1/9, 1/9, 1/9), ×8, 30 cm⁻¹, 3.9 km/s, 9.2 ps, 10.8%; branch 2 at q = (2/9, 2/9, 0), ×12, 28 cm⁻¹, 2.3 km/s, 18 ps, 8.3%; branch 2 at q = (1/3, 1/9, 1/9), ×24, 32 cm⁻¹, 2.1 km/s, 9.0 ps, 6.5%; branch 1 at q = (2/9, 0, 0), ×6, 20 cm⁻¹, 2.3 km/s, 16 ps, 4.7%; branch 2 at q = (2/9, 0, 0), ×6, 20 cm⁻¹, 2.3 km/s, 16 ps, 4.7%; branch 3 at q = (1/3, 1/9, 1/9), ×24, 52 cm⁻¹, 3.2 km/s, 2.1 ps, 3.5%; branch 3 at q = (2/9, 2/9, 0), ×12, 46 cm⁻¹, 3.4 km/s, 3.4 ps, 3.5%; branch 1 at q = (1/3, 1/9, 1/9), ×24, 30 cm⁻¹, 2.1 km/s, 4.0 ps, 2.9%. The modes nearest Γ also stand for the longer waves that the mesh misses, so their shares, and those of the lowest frequencies, depend on the mesh. The four-phonon rates are sampled at random, so the lifetime and share of a mode that is scattered mostly that way can be far off.", "It would be 31% higher without four-phonon scattering, the same with one isotope of each element, and the same by relaxation times, which treat every collision as resisting the flow. Tunnelling between modes gives 31% of it, or 0.28 W/(m K), which is left out of the shares of the heat above. Our own correction for the longest sound waves, which phono3py's mesh samples poorly, gives 11% of the conductivity. In grains of 100 nm, whose walls scatter every phonon, it is 0.82 W/(m K), or 90% as much. Of the heat in those grains, tunnelling aside, half is carried below 42 cm⁻¹ and nine tenths below 239, and the lowest three branches carry 79%. Tunnelling isn't calculated again for the mean values without four-phonon scattering, with one isotope of each element and in grains, but is held at 0.28 W/(m K).", "By the fitted force constants, the lowest optical mode at Γ is 79 cm⁻¹, with 100% of its kinetic energy on Cs; and the lowest mode of the waves that double the cell, at L, is 53 cm⁻¹, moving the atoms mostly across the wavevector, with 75% of its kinetic energy on Cs and 17% on F.", "At 600 K its phonons are strongly damped. Heat then also shifts their frequencies, which is left out, and can change the value by a third or more.", "A separate calculation of its harmonic spectrum, by frozen waves, found no imaginary mode at its own wavevectors."]}, "run_times": {"this_property": ["Drawing of randomly displaced supercells: 1 s on 4 vCPUs (AMD EPYC).", "r²SCAN single point, 46 runs: from 7 s (30 atoms, 4 k-points) to 25 s (40 atoms, 2×2×2 k-mesh) on 4 vCPUs (AMD EPYC), summing to 12 min.", "r²SCAN single point, 10 runs (50 atoms): from 9 s to 14 s (both of those: 12 k-points) on 16 vCPUs (AMD EPYC), summing to 1.8 min.", "r²SCAN DFPT permittivity and Born charges with their ground state (10 atoms, 4×4×4 k-mesh, further k-points of its own for the field's response): 14 s on 4 vCPUs (AMD EPYC).", "phono3py and FourPhonon, phonon Boltzmann transport with three-phonon scattering and randomly sampled four-phonon processes, after a fit of force constants to given forces (10 atoms, 729 three-phonon q-points): 43 s on 16 vCPUs (Intel Xeon).", "Together these used 89 vCPU-minutes."]}}